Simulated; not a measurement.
{"formula": "K2PtCl4", "space_group": "P4/mmm", "property": "dielectric response", "method": {"name": "r²SCAN perturbation theory for the field, and r²SCAN+rVV10 finite displacements for the vibrations, at 0 K", "program": "dft", "known_error": "In our tests against measurements, in r²SCAN, electronic permittivities under 5, in transition metals' compounds, were typically 10% off (4 crystals), and static ones under 20 were 4% off (85, mostly measured at room temperature)."}, "notes": ["The indices and the reflectance, at normal incidence, hold well below the gap and above the vibrations, and the polarisability is by Clausius and Mossotti's relation. A single permittivity is a mean over directions, and the single index and the reflectance follow from the mean electronic permittivity. The principal indices are listed lowest first, and the birefringence is their spread.", "Tensors have x along a and y in the plane of a and b, and a Born tensor is that of the atom at its site's listed position, with a row for each direction of the field.", "The listed frequencies are harmonic, at Γ and transverse, with each degenerate set given once. Stability away from Γ wasn't calculated.", "The values leave out spin–orbit coupling.", "The remaining notes are on the crystal's structure and ground state.", "In our tests on compounds of Rh, Ir, Pd, Pt or Au with oxygen or a halogen, the gap in r²SCAN+rVV10 was typically 30 to 50% narrower than HSE06's, which may itself be too wide.", "With spin–orbit coupling a gap in r²SCAN+rVV10 is usually too narrow, so it needn't be nearer the real one than the gap without."], "values": {"static_permittivity": 4.65, "electronic_permittivity": 2.74, "ionic_permittivity": 1.91, "refractive_index": 1.66, "principal_refractive_indices": [1.578, 1.693, 1.693], "birefringence": 0.116, "reflectance_below_the_gap": 0.061, "electronic_polarisability_Å3_per_formula_unit": 17.2, "static_permittivity_tensor": [[5.01, 0, 0], [0, 5.01, 0], [0, 0, 3.93]], "electronic_permittivity_tensor": [[2.87, 0, 0], [0, 2.87, 0], [0, 0, 2.49]], "born_charges_e": [{"site": "K", "mean": 1.17, "tensor": [[0.67, 0, 0], [0, 1.58, 0], [0, 0, 1.25]]}, {"site": "Pt", "mean": 0.6, "tensor": [[1.04, 0, 0], [0, 1.04, 0], [0, 0, -0.28]]}, {"site": "Cl", "mean": -0.73, "tensor": [[-0.82, -0.32, 0], [-0.32, -0.82, 0], [0, 0, -0.55]]}], "infrared_active_frequencies_cm-1": [93, 102, 119, 172, 199, 315], "permittivity_that_each_adds": [0.94, 0.24, 0.25, 0.24, 0.12, 0.12], "other_optical_frequencies_cm-1": [90, 105, 118, 126, 201, 303, 330], "highest_polar_longitudinal_frequency_cm-1": 326}, "measured": ["Measured: highest zone-centre phonon 333 cm⁻¹ (vibrational spectroscopy).", "Measured: highest zone-centre phonon 333 cm⁻¹ (powder, Raman).", "Measured: refractive index 1.683 (at 589 nm, in the basal plane).", "Measured: refractive index 1.548 (at 589 nm, along c).", "Measured: refractive index 1.553 (at 589 nm, along c)."], "structure": {"cell": {"a": 6.958, "c": 4.045}, "sites": [["K", "2e", 0, 0.5, 0.5], ["Pt", "1a", 0, 0, 0], ["Cl", "4j", 0.2351, 0.2351, 0]], "relaxed_in": "r²SCAN+rVV10", "starting_structure": "a measured one from the Crystallography Open Database"}, "ground_state": {"method": "r²SCAN+rVV10", "program": "dft", "energy_above_hull_meV_per_atom": 16, "magnetic_order": "none"}, "notes_on_the_results": {"notes": ["Of the 1.91 that the ions add to the mean permittivity, 0.94 comes from the vibration at 93 cm⁻¹ (kinetic energy 70% K and 20% Pt), 0.25 from that at 119 cm⁻¹ (99% K) and 0.24 from that at 102 cm⁻¹ (52% K and 43% Pt). The polar vibrations' mean frequency, weighted by what each adds and taken over inverse squares, is 109 cm⁻¹.", "The lowest optical vibration's kinetic energy is 100% Cl, and the highest one's 100% Cl.", "The structure's symmetry forbids piezoelectricity."]}, "run_times": {"this_property": ["r²SCAN+rVV10 finite-difference Γ-point phonons with their ground state (7 atoms, 72 k-points): 14 s on 16 vCPUs (AMD EPYC).", "r²SCAN DFPT permittivity and Born charges with their ground state (7 atoms, 72 k-points, further k-points of its own for the field's response): 14 s on 4 vCPUs (AMD EPYC).", "Together these used 4.7 vCPU-minutes."]}}